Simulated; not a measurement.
{"formula": "Ag4HgGe2S7", "space_group": "Cc", "property": "relaxed structure and formation energy", "method": {"name": "r²SCAN", "program": "dft", "known_error": "On compounds other than oxides and halides in our tests, it missed measured formation enthalpies by 0.06 eV per atom and volumes by 1.6% on average. Its competing phases and elements may have used any of our builds. Put on one zero, their energies agreed within 0.13 meV per atom in nine of ten, but about one magnetic run in fifty ended in another state."}, "notes": ["The values with spin–orbit coupling rest on a further run, with no atom moved. All the others leave it out.", "The hull is built from a list of measured and predicted phases of these elements, in the same method. Most of those were relaxed by a learned potential and then loosely by DFT, which in a few left the potential's cell as it was.", "In our tests the cohesive energies of 22 transition metals missed by 0.4 eV per atom on average, and a compound carries its elements' errors in proportion.", "A label such as Ag1 counts that element's sites, in the structure's order.", "Our list of phases has no other structure of this formula, so none was compared.", "r²SCAN puts Cu's and Ag's filled d levels too high, so such a compound's gap is typically 0.6 to 1.1 eV too narrow, and can close."], "values": {"formation_energy_eV_per_atom": -0.297, "energy_above_hull_meV_per_atom": 3, "cohesive_energy_eV_per_atom": 3.18, "band_gap_eV": 0.92, "gap_is_direct": false, "least_direct_gap_eV": 1.0, "density_g_per_cm3": 5.24, "volume_Å3_per_atom": 22.68, "magnetic_order": "none", "formation_energy_with_spin_orbit_eV_per_atom": -0.297, "band_gap_with_spin_orbit_eV": 0.91, "least_direct_gap_with_spin_orbit_eV": 0.98, "dimensions_of_bonding": 3, "is_polar": true, "nearest_neighbours_Å": {"Ge–S": 2.18, "Ag–S": 2.48, "Hg–S": 2.5}, "neighbours": {"Ag1": "4 S at 2.52 to 2.72 Å and 1 Ag at 3.24 Å [AgS₄ tetrahedron, angles 101 to 122°]", "Ag2": "4 S (1 at 2.48, 2 at 2.52 and 1 at 2.70 Å) and 1 Ag at 3.24 Å [AgS₄, with angles of 92 to 121°]", "Ag3 and Ag4": "4 S at 2.51 to 2.62 Å [AgS₄ tetrahedron, angles 100 to 123°]", "Hg": "4 S at 2.50 to 2.72 Å [HgS₄ tetrahedron, angles 91 to 120°]", "Ge1 and Ge2": "4 S at 2.18 to 2.34 Å [GeS₄ tetrahedron, angles 103 to 114°]", "S1, S5, S6 and S7": "1 Ge at 2.21 to 2.25 Å, 1 Hg at 2.50 to 2.72 Å and 2 Ag at 2.52 to 2.72 Å", "S2 and S3": "1 Ge at 2.18 to 2.19 Å and 3 Ag at 2.48 to 2.55 Å", "S4": "2 Ge at 2.30 and 2.34 Å and 2 Ag at 2.56 and 2.61 Å"}, "shortest_distances_of_other_pairs_Å": {"Ag–Ge": 3.74, "Hg–Ge": 3.82, "Ag–Hg": 3.82, "Ge–Ge": 3.88}, "lowest_mixture_of_other_formulas": [{"formula": "Ag2HgGeS4", "space_group": "Pc", "share_of_atoms": 0.571, "formation_energy_eV_per_atom": -0.299, "structure_is_from": "the Materials Project"}, {"formula": "Ag2GeS3", "space_group": "Cc", "share_of_atoms": 0.429, "formation_energy_eV_per_atom": -0.301, "structure_is_from": "our own calculations"}], "energy_above_that_mixture_meV_per_atom": 3}, "measured": ["Measured: density 5.321 g/cm³ (monoclinic, calculated from X-ray cell).", "Measured: density 5.321 g/cm³ (monoclinic, X-ray density).", "Measured: volume 22.32 Å³/atom (diffraction)."], "structure": {"cell": {"a": 17.621, "b": 6.818, "c": 10.585, "beta": 92.79}, "sites": [["Ag", "4a", 0, 0.1067, 0], ["Ag", "4a", 0.0644, 0.2815, 0.3645], ["Ag", "4a", 0.2144, 0.3136, 0.0716], ["Ag", "4a", 0.2775, 0.1711, 0.4555], ["Hg", "4a", 0.4293, 0.1648, 0.186], ["Ge", "4a", 0.1385, 0.179, 0.7119], ["Ge", "4a", 0.3487, 0.3291, 0.7844], ["S", "4a", 0.0495, 0.3299, 0.8215], ["S", "4a", 0.1074, 0.1254, 0.1683], ["S", "4a", 0.1638, 0.3384, 0.5404], ["S", "4a", 0.2439, 0.1703, 0.8556], ["S", "4a", 0.3147, 0.3594, 0.2522], ["S", "4a", 0.3902, 0.1855, 0.6122], ["S", "4a", 0.4342, 0.2882, 0.9418]], "relaxed_in": "r²SCAN", "before_relaxation": {"source": "a calculated one from the Materials Project", "space_group": "Cc", "cell": {"a": 17.832, "b": 6.949, "c": 10.663, "beta": 93.09}, "sites": [["Ag", "4a", 0, 0.1264, 0], ["Ag", "4a", 0.0625, 0.3177, 0.3476], ["Ag", "4a", 0.21, 0.3256, 0.0583], ["Ag", "4a", 0.2787, 0.1753, 0.4446], ["Hg", "4a", 0.425, 0.1839, 0.1582], ["Ge", "4a", 0.1376, 0.173, 0.7008], ["Ge", "4a", 0.3472, 0.3276, 0.7748], ["S", "4a", 0.0445, 0.3178, 0.8043], ["S", "4a", 0.1089, 0.1329, 0.1625], ["S", "4a", 0.1629, 0.329, 0.5277], ["S", "4a", 0.2436, 0.1691, 0.8488], ["S", "4a", 0.3118, 0.3644, 0.2408], ["S", "4a", 0.3893, 0.1797, 0.6042], ["S", "4a", 0.4396, 0.3081, 0.9267]]}}, "notes_on_the_results": {"notes": ["DFT reaches this structure both by itself and after a learned potential has taken the relaxation's first steps. No distortion of lower symmetry was looked for, except any that an order of spins or orbitals brings, so the crystal may be unstable against one.", "Through its 4 S, each Ag shares corners with 5 to 6 Ag (Ag–S–Ag 80 to 119°), 1 to 3 Hg and 4 to 5 Ge. Through its 4 S, Hg shares corners with 8 Ag and 4 Ge. Through its 4 S, Ge1 shares corners with 10 Ag, 1 Hg and 1 Ge (Ge–S–Ge 114°). Through its 4 S, Ge2 shares corners with 8 Ag, 3 Hg and 1 Ge (Ge–S–Ge 114°).", "The formation energy is relative to fcc Ag, solid Hg, diamond Ge and orthorhombic S₈.", "The relaxed crystal is itself among the listed phases, one from the Materials Project, and the Materials Project or the COD lists a sample in its space group.", "No moments survive from a start with parallel spins.", "The band gap is indirect, from a point near k = (0, 0.54, 0) to Γ. The least direct gap lies at Γ. Here k is in the reciprocal axes of the conventional cell."]}, "run_times": {"relaxation_and_ground_state": ["The learned potential PET-MAD, first guess at the structure, which DFT may not use (28 atoms): 11 s on 4 vCPUs (Intel Xeon).", "r²SCAN single point, 5 runs (28 atoms): from 15 s (24 k-points, spin-polarised) to 2.2 min (96 k-points) on 16 vCPUs, summing to 3.8 min.", "r²SCAN single point (28 atoms, 24 k-points): 40 s on 4 vCPUs (AMD EPYC).", "r²SCAN relaxation, 2 runs (28 atoms, 7 steps): 23 s (24 k-points) and 26 s (30 k-points) on 16 vCPUs (AMD EPYC).", "r²SCAN single point with band energies, 2 runs (28 atoms, 45 k-points): 23 s (bands at 13 k-points) and 53 s (bands at 86 k-points) on 16 vCPUs (AMD EPYC).", "r²SCAN+SOC single point with band energies (28 atoms, 24 k-points, bands at 12 k-points): 79 s on 16 vCPUs (Intel Xeon).", "Together these used 2.0 vCPU-hours."]}}